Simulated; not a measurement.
{"formula": "HfFe3Ge2", "space_group": "P6_3/mmc", "property": "plasma frequency and Fermi velocity", "method": {"name": "r²SCAN", "program": "The DFT code and BoltzTraP2 26.3.1", "known_error": "In our tests on 28 metals, its plasma frequencies missed the measured ones by 13% in the median and were mostly too high, most of all in the magnets Fe and FeSn, at 1.7 and 2.6 times the measured."}, "notes": ["BoltzTraP2 interpolated the bands from 412 irreducible k-points. The sums over the Fermi surface are at 300 K, without spin–orbit coupling. The plasma frequency is Drude's, unscreened. All electrons are taken to have one mean free path λ, which isn't calculated. Correlations that make electrons heavier are left out.", "These are the figures of the magnetic order that is given, and can change much with that order.", "The remaining notes are on the crystal's structure and ground state.", "r²SCAN puts the magnetic metals Cr, Fe and Co too low in energy beside many of their compounds, so one that has been made can seem unstable, most of all where that element is among its competing phases.", "r²SCAN can give a metal moments that are too large, or that the real one lacks, and can choose the wrong order."], "values": {"plasma_frequency_eV": 3.35, "rms_fermi_velocity_1e5_m_per_s": 3.34, "resistivity_times_mean_free_path_1e-16_ohm_m2": 16.1, "lowest_plasma_frequency_eV": 2.68, "highest_plasma_frequency_eV": 3.64, "resistivity_times_mean_free_path_along_best_axis_1e-16_ohm_m2": 13.6, "resistivity_times_mean_free_path_along_worst_axis_1e-16_ohm_m2": 25.3}, "structure": {"cell": {"a": 3.996, "c": 12.437}, "sites": [["Hf", "2b", 0, 0, 0.25], ["Fe", "2a", 0, 0, 0], ["Fe", "4f", "1/3", "2/3", 0.0764], ["Ge", "4f", "1/3", "2/3", 0.6226]], "relaxed_in": "r²SCAN", "starting_structure": "a calculated one from the Alexandria database"}, "ground_state": {"method": "r²SCAN", "program": "dft", "energy_above_hull_meV_per_atom": 72, "magnetic_order": "antiferromagnetic"}, "notes_on_the_results": {"notes": ["The plasma frequency is 3.64 eV in the ab plane and 2.68 along c, with a root mean square of 3.35. On their own k-mesh, these sums have 0.55 states per eV and atom at the Fermi level.", "The resistivity times λ is 13.6 × 10⁻¹⁶ Ω m² in the ab plane and 25.3 along c, with a harmonic mean of 16.1."]}, "run_times": {"this_property": ["r²SCAN single point with band energies, 5 runs (12 atoms, 588 k-points, spin-polarised): from 13 s (bands at 69 k-points) to 40 s (bands at 320 k-points) on 16 vCPUs (AMD EPYC), summing to 2.5 min.", "BoltzTraP2, band interpolation and Boltzmann transport, 3 runs (12 atoms, 14 bands): from 5 s (69 irreducible k-points) to 6 s (412 irreducible k-points) on 4 vCPUs (AMD EPYC), summing to 16 s.", "Together these used 40 vCPU-minutes."]}}